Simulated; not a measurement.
{"formula": "BaRhSbO6", "space_group": "P312", "property": "piezoelectric response", "method": {"name": "r²SCAN, from the Berry phases and stresses of strained cells, the Born charges and the vibrations at Γ, at 0 K, with those charges from Berry phases, and with the electronic permittivity in HSE06, in its magnetic order", "program": "dft", "known_error": "In our tests of r²SCAN on three crystals like wurtzite, d₃₃ was 2 to 20% from the measured one, and a soft crystal's coefficients, or those whose electrons' and atoms' parts largely cancel, can be much further off; none of those tests was on a magnet."}, "notes": ["Perturbation theory here doesn't take r²SCAN with spin, so the electronic permittivity, on which k² and g rest in part, is HSE06's. In our tests HSE06's electronic permittivity was 5% below the measured one in MnO, and 7 to 25% below PBEsol+U's in four oxides.", "The coefficients are the independent ones of one domain, in Voigt's notation, with x along a and y in the plane of a and b. e is for a held strain, and d for a free crystal. Both change sign in the inverted crystal.", "The values leave out spin–orbit coupling.", "The remaining notes are on the crystal's structure and ground state.", "The magnetic orders were compared without spin–orbit coupling, which is strong on Rh, and can change which is lowest.", "r²SCAN can choose the wrong magnetic order, or give one to a crystal that really has none."], "caution": "The crystal's structure or ground state is in some doubt; see the notes after the results.", "structure": {"cell": {"a": 5.269, "c": 5.772}, "sites": [["Ba", "1a", 0, 0, 0], ["Rh", "1d", "1/3", "2/3", 0.5], ["Sb", "1f", "2/3", "1/3", 0.5], ["O", "6l", 0.0051, 0.3908, 0.3065]], "relaxed_in": "r²SCAN", "starting_structure": "a calculated one from the Alexandria database"}, "values": {"largest_longitudinal_e_C_per_m2": 0.23, "largest_longitudinal_d_pC_per_N": 3.1, "largest_shear_d_pC_per_N": 6.6, "size_of_hydrostatic_d_pC_per_N": 0.0, "largest_longitudinal_g_mV_m_per_N": 23.2, "largest_thickness_coupling_k2_percent": 0.2, "largest_shear_thickness_coupling_k2_percent": 1.0, "largest_clamped_film_e31f_C_per_m2": 0.35, "largest_harvesting_figure_GPa": 0.96, "e_C_per_m2": {"e14": 0.02, "e22": -0.23}, "d_pC_per_N": {"d14": 3.5, "d22": -3.1}, "elastic_constants_GPa": {"C11": 197, "C12": 105, "C13": 53.1, "C33": 104, "C44": 32.5, "C15": 15.6}}, "ground_state": {"method": "r²SCAN", "program": "dft", "energy_above_hull_meV_per_atom": 50, "magnetic_order": "antiferromagnetic"}, "notes_on_the_results": {"notes": ["The longitudinal e is largest in size along the lattice's [1 −1 0], at −0.23 C/m². Of that, +0.08 comes from the electrons with the atoms held, and −0.31 from the atoms' shifts, to which the vibration at 419 cm⁻¹ (92% O, by kinetic energy) gives −0.36.", "A plate's most nearly longitudinal thickness vibration has a coupling k² of up to 0.2%, with the plate's normal along the lattice's [1 −1 0]. Along it, the static permittivity with the cell held is 14.7, and the stiffness against stretching is 197 GPa. A shear thickness vibration's k² is up to 1.0%, with the normal along (x, y, z) = (0.94, 0.00, 0.33). Its motion is along (x, y, z) = (0.00, 1.00, 0.00), with an e of 0.21 C/m² in size and a stiffness at zero field of 34.9 GPa. The static permittivity along that normal is 14.0.", "In a film that its substrate holds in the plane, the transverse coefficient e₃₁,f, which is the charge on its faces for a stretch in the plane, is up to 0.35 C/m² in size, with the film's normal along the lattice's [1 −1 0]. With that normal, e₃₁,f is +0.35 C/m² for a stretch along (x, y, z) = (0.50, 0.86, 0.12), against +0.06 for one across that. Of the +0.35, −0.18 comes from the electrons with the atoms held, and +0.53 from the atoms' shifts, to which the vibration at 419 cm⁻¹ (92% O, by kinetic energy) gives +0.73. The harvesting figure e₃₁,f²/ε is up to 0.96 GPa, with the normal along the lattice's [1 −1 0], where the film's relative permittivity is 14.8.", "In size, the largest longitudinal d is 3.1 pC/N, along the lattice's [1 −1 0]. The largest voltage coefficient g of a plate with electrodes on its faces, which is d over the free crystal's permittivity, both along its normal, is 23.2 mV m/N, along the lattice's [1 −1 0]. The largest shear coefficient of any cut is 6.6 pC/N in size, with the field along (x, y, z) = (0.97, 0.00, 0.25), and the shear in a plane that contains the field. The crystal isn't polar, so an equal pressure on all sides gives no polarisation.", "For comparison, the crystal was relaxed again and calculated wholly in PBEsol, with a U of 3.5 eV on Rh. Its volume there is 1.3% smaller. Its gap on the k-mesh is then 0.61 eV. That gives a largest longitudinal e of 0.18 C/m² and d of 2.8 pC/N. That relaxation, and any run in PBEsol with phonons or Berry phases, count in this record's times, but not in its values.", "The remaining notes are on the crystal's structure and ground state.", "Without a U, the gap in r²SCAN of a compound with moments on an open d shell can be several times too narrow."]}, "run_times": {"this_property": ["r²SCAN finite-difference Γ-point phonons with their ground state (18 atoms, 196 k-points, spin-polarised): 8.8 min on 16 vCPUs (Intel Xeon).", "r²SCAN single point with Berry-phase polarisation, 15 runs (18 atoms, spin-polarised): from 9 s to 73 s (both of those: 196 k-points) on 16 vCPUs, summing to 11 min.", "HSE06 single point (18 atoms, 32 k-points, spin-polarised): 30 s on 16 vCPUs (Intel Xeon).", "HSE06 DFPT permittivity and Born charges with their ground state (18 atoms, 32 k-points, further k-points of its own for the field's response, spin-polarised): 8.6 min on 32 vCPUs (Intel Xeon).", "PBEsol+U single point, 6 runs (18 atoms, spin-polarised): from 10 s (48 k-points) to 38 s (192 k-points) on 4 vCPUs (AMD EPYC), summing to 1.9 min.", "PBEsol+U search for the lowest filling of the orbitals, 2 runs (18 atoms, 12 k-points, spin-polarised, light settings): 7 to 8 s each on 4 vCPUs (AMD EPYC).", "PBEsol+U relaxation (18 atoms, 75 k-points, spin-polarised, 5 steps): 12 s on 16 vCPUs (AMD EPYC).", "PBEsol+U single point with band energies, 3 runs (18 atoms, 196 k-points, spin-polarised): from 16 s (bands at 16 k-points) to 17 s (bands at 70 k-points) on 16 vCPUs, summing to 49 s.", "PBEsol+U DFPT Γ-point phonons, permittivity and Born charges with their ground state (18 atoms, 196 k-points, further k-points of its own for the field's response, spin-polarised): 3.8 min on 16 vCPUs (Intel Xeon).", "PBEsol+U single point with Berry-phase polarisation, 5 runs (18 atoms, 324 k-points, spin-polarised): 22 to 54 s each on 16 vCPUs (Intel Xeon), summing to 3.3 min.", "Together these used 12 vCPU-hours."]}}